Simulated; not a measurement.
{"formula": "ZnTe2O5", "space_group": "Pbcn", "property": "refractive index and optical absorption", "method": {"name": "r²SCAN by independent particles, moved to HSE06's gap, without excitons, local fields, phonons or spin–orbit coupling", "program": "dft", "known_error": "In our tests on 54 crystals with direct gaps over 1.2 eV, it missed the refractive index measured below the gap by 3% on average, while Abbe numbers were about a quarter too high, and absorption near the edge was often only half the measured."}, "notes": ["If p, d or f levels of Te form a band edge, spin–orbit coupling mixes them, which can brighten a weak or forbidden transition, though not one that parity forbids, and can shrink the spread between polarisations.", "The onsets share the error of HSE06's gap. In our tests on 150 semiconductors to which it gave 1 to 4 eV, HSE06 missed the measured gap by 0.3 eV on average, and was up to about 1 eV too narrow in ionic ones.", "The remaining notes are on the crystal's structure and ground state.", "The gap in r²SCAN is typically 20 to 30% too narrow, by our tests."], "caution": "The crystal's structure or ground state is in some doubt; see the notes after the results.", "values": {"refractive_index_at_long_wavelengths": 2.13, "electronic_permittivity": 4.52, "refractive_index_at_589_nm": 2.21, "refractive_index_at_589_nm_by_polarisation": {"along a": 2.17, "along b": 2.21, "along c": 2.24}, "birefringence_at_long_wavelengths": 0.063, "birefringence_at_589_nm": 0.078, "abbe_number": 19, "onset_of_direct_absorption_at_1_per_μm_eV": 3.81, "onset_above_band_gap_eV": 0.47, "onset_of_direct_absorption_at_10_per_μm_eV": 4.12, "direct_absorption_at_589_nm_per_μm": 0, "efficiency_of_an_ideal_solar_cell_0.5_μm_thick_by_direct_absorption_percent": 0.6}, "structure": {"cell": {"a": 7.275, "b": 10.751, "c": 5.993}, "sites": [["Zn", "4c", 0, 0.0569, 0.25], ["Te", "8d", 0.1337, 0.3456, 0.0086], ["O", "4c", 0, 0.4377, 0.25], ["O", "8d", 0.1486, 0.0648, 0.5468], ["O", "8d", 0.193, 0.2073, 0.1849]], "relaxed_in": "r²SCAN", "starting_structure": "a calculated one from the Alexandria database"}, "ground_state": {"method": "r²SCAN", "program": "dft", "energy_above_hull_meV_per_atom": 25, "magnetic_order": "none"}, "notes_on_the_results": {"notes": ["Every transition is moved up by 0.62 eV, which makes the least direct gap 3.34 eV, as in HSE06. That is also its band gap.", "The transition across r²SCAN's least direct gap, at Γ, is forbidden or nearly so: its Kane energy 2|p|²/m is under 0.01 eV. The first transition at that point whose mean Kane energy is 1 eV or more lies 0.66 eV higher.", "Direct absorption that is under 1 per μm, but can still matter in a thick piece, begins at the least direct gap of 3.34 eV.", "Some polarisation reaches 1 per μm at 3.64 eV, and at 3.86 eV all of them do, a spread of 0.22 eV. By axis, it is first reached at 3.86 eV along a, 3.83 eV along b and 3.64 eV along c.", "Up to 10 eV, the mean ε₂, smoothed by 0.1 eV, has a peak of 6.1 at 5.6 eV.", "The remaining notes are on the crystal's structure and ground state.", "Another structure of this formula, one from the Materials Project in space group Pnma, lies 8 meV per atom below the crystal."]}, "run_times": {"this_property": ["HSE06 single point with band energies (32 atoms, 24 k-points, bands at 4 k-points): 39 s on 16 vCPUs (Intel Xeon).", "r²SCAN single point with independent-particle optics (32 atoms, 36 k-points, 18-point k-mesh for the optics, 247 bands, k·p interpolation between the k-points): 2.2 min on 4 vCPUs (Intel Xeon).", "r²SCAN single point with independent-particle optics (32 atoms, 36 k-points, 1 k-point for the optics, 51 empty bands): 51 s on 4 vCPUs (Intel Xeon).", "Together these used 23 vCPU-minutes."]}}